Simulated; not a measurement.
{"material": "amorphous Sb₁₆Te₅₇S₂₇", "nominal_atomic_percent": {"S": 27.0, "Sb": 16.0, "Te": 57.0}, "how_its_cells_were_made": "A learned potential (a NEP) cooled 6 melts of about 100 atoms (starting temperature 1200 K) at 0.7 K/ps, under 0.3 GPa, and another, PET-MAD, annealed them. VASP, in r²SCAN+rVV10 without spin, then relaxed each glass's atoms and volume at 0 K. The melts were cooled under a load, which was chosen to bring six trial glasses near their measured densities. So fast a quench leaves more disorder than a real glass has, and the composition may really crystallise or unmix.", "cell": "Number 2 of 6. One cell's values scatter about the glass's.", "atoms_in_the_cell": {"S": 27, "Sb": 16, "Te": 57}, "structure": {"method": "A learned potential's quench, last relaxed in r²SCAN+rVV10 by our DFT code.", "cubic_cell_side_angstrom": 14.85, "positions_angstrom": {"S": [[3.49, 8.38, 10.15], [1.69, 5.46, 2.19], [8.5, 6.11, 5.4], [7.2, 3.42, 3.1], [9.78, 3.44, 0.28], [4.9, 13.36, 9.67], [1.05, 10.76, 3.13], [8.41, 0.95, 13.12], [12.4, 10.62, 5.92], [3.02, 11.91, 12.55], [3.9, 0.87, 12.63], [12.7, 11.39, 1.02], [14.23, 13.99, 3.63], [3.42, 10.32, 9.49], [8.95, 11.52, 4.87], [6.01, 5.67, 8.03], [6.3, 13.27, 12.95], [1.72, 0.95, 5.33], [4.82, 5.55, 4.66], [7.27, 6.71, 1.92], [8.72, 4.24, 11.68], [1.18, 13.4, 0.49], [11.39, 13.95, 5.91], [1.72, 3.4, 2.21], [6.25, 3.71, 14.38], [0.67, 9.87, 14.6], [14.74, 13.22, 7.15]], "Sb": [[6.68, 4.55, 5.91], [7.78, 2.01, 0.5], [2.41, 11.41, 1.2], [14.2, 9.59, 1.82], [12.48, 12.39, 7.64], [4.05, 13.71, 14.0], [6.03, 0.15, 11.21], [8.99, 5.29, 3.13], [1.44, 0.21, 2.87], [10.2, 2.56, 12.73], [13.95, 11.93, 13.81], [7.92, 5.42, 13.76], [4.99, 11.37, 11.16], [14.2, 0.38, 5.82], [11.33, 12.15, 4.26], [5.46, 5.06, 2.29]], "Te": [[2.44, 4.43, 10.89], [13.96, 7.66, 8.35], [11.47, 7.28, 7.3], [1.59, 3.73, 6.64], [4.28, 2.21, 8.43], [10.28, 8.77, 0.32], [14.34, 4.54, 4.95], [7.27, 13.91, 3.54], [2.9, 12.21, 6.47], [13.41, 2.46, 0.01], [11.49, 13.82, 13.55], [3.65, 13.3, 3.43], [7.96, 2.47, 8.76], [11.26, 7.54, 2.91], [2.78, 6.64, 13.71], [10.79, 6.81, 13.4], [0.78, 1.67, 13.46], [9.8, 0.0, 2.63], [12.67, 14.84, 1.03], [3.11, 7.93, 5.88], [6.05, 6.77, 12.04], [2.39, 0.24, 9.32], [6.77, 11.22, 1.53], [9.88, 9.88, 8.18], [8.52, 12.42, 8.01], [13.74, 4.62, 11.92], [6.37, 9.37, 14.25], [9.25, 12.57, 0.16], [10.3, 5.96, 9.49], [2.92, 2.59, 0.25], [7.74, 0.71, 6.57], [13.31, 7.34, 12.2], [10.17, 1.1, 9.68], [1.71, 8.43, 11.89], [14.34, 10.38, 9.68], [5.29, 0.38, 1.98], [5.14, 4.26, 11.08], [1.28, 9.9, 6.66], [0.05, 6.15, 0.46], [4.06, 8.08, 0.85], [0.59, 13.06, 10.88], [4.99, 0.76, 6.18], [8.89, 13.54, 10.49], [12.33, 10.48, 11.67], [10.69, 2.65, 3.85], [5.4, 11.13, 6.07], [12.37, 4.06, 9.51], [6.03, 8.06, 7.9], [13.48, 0.11, 10.55], [4.5, 9.46, 4.04], [0.12, 1.86, 8.82], [12.64, 5.31, 2.05], [8.33, 9.69, 3.45], [8.11, 8.49, 9.8], [1.96, 5.84, 8.49], [8.99, 10.61, 13.03], [11.92, 3.76, 6.05]]}}, "density": {"method": "The volume that VASP's r²SCAN+rVV10 gave after the learned potential's quench.", "known_error": "It was about 4% under the measured density in 32 chalcogenide glasses and films.", "g_per_cm3": 5.11}, "thermal_conductivity": {"method": "Calculated by the harmonic theory of Allen and Feldman, in r²SCAN+rVV10 without spin, by our plane-wave PAW DFT code. That relaxed the cell's atoms again at its volume, to 0.003 eV/Å, and found its force constants by perturbation theory, at 300 eV and Γ. They were interpolated to 4×4×4 wavevectors. The long-ranged forces of the Born charges are left out in this cell, where the filled and empty levels at that k-point, which may be a defect's, lie within 0.5 eV, and the levels there are smeared by 0.05 eV. A mode's diffusivity sums its couplings to the others by the heat flux, and we gave that sum's delta function a Gaussian's standard deviation of 0.31 meV, which is four spacings of the lower half of the modes. The modes have Bose–Einstein statistics, and the structure is frozen at every temperature. Anharmonicity, the long free paths of sound waves, any electrons' heat and a film's interfaces are left out.", "known_error": "It usually reads low, and it failed its check on changes. For about 35 chalcogenide glasses and films at room temperature, it gave a median of about 0.75 of the measured value, and 0.6 to 1.15 for eight in ten. Most bulk selenides read about 0.7, as did Ge₂Sb₂Te₅, the best-measured film, while one laboratory's films and two Te-rich glasses mostly read high. It followed the changes among bulk Ge–Ga–Se glasses, but among like tellurides it did worse than assuming none. Other temperatures are unchecked, and many such glasses soften or crystallise below 600 K.", "at_300_k_w_per_m_k": 0.142, "along_x_y_and_z_at_300_k_w_per_m_k": [0.151, 0.144, 0.131], "by_temperature_w_per_m_k": {"100 K": 0.133, "150 K": 0.138, "200 K": 0.14, "250 K": 0.141, "300 K": 0.142, "400 K": 0.143, "500 K": 0.143, "600 K": 0.143}}, "run_times": ["r²SCAN+rVV10 relaxation, perturbation theory and Allen–Feldman sums in our DFT code (100 atoms): 997 s on 16 vCPUs (AMD EPYC)."]}